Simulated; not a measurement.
{"fragment": "H2", "formula": "H2", "covered_by": "F*, 12 in the cell, or 10.8 a nm²", "face": "Mo(321)", "about": "Part of a network of reactions for the thermal atomic layer deposition of Mo on itself. The slab was cut from the crystal at rev-vdW-DF2's lattice (a = 3.149 Å), and is 8.2 Å thick, with its lowest 45% of atoms held. It has narrow (110) terraces, between close-packed steps. In rev-vdW-DF2's tests of this slab with Cl, CO and an adatom, a finer k-mesh than the energies' moved an energy of adsorption by up to 0.02 eV (0.9%), a wider cell (where the site was the same) by 0.010 eV (0.5%), and more held layers by 0.007 eV (0.4%), where the percentages are of those energies' mean size.", "method": "Plane-wave PAW DFT in our DFT code. rev-vdW-DF2 made the structures and vibrations, from starts that learned potentials proposed, and r²SCAN+rVV10, optB88-vdW and RPBE are single points on those structures. optB88-vdW is close kin to rev-vdW-DF2, so their agreement shows little. RPBE has no dispersion, so it binds large fragments too weakly, to the slab and to each other. A star marks what is adsorbed. Energies are electronic, with no zero-point energy unless they say so. PET-MAD ran with D3 dispersion. The slab is Mo66, with its lowest 30 atoms held, in a cell of 1.11 nm² by 25 Å, with a dipole correction. Its k-mesh is 2×2 shifted for structures and 3×3 for energies, which are extrapolated from a Gaussian smearing of 0.2 eV. Each energy had a search for lower electronic states. rev-vdW-DF2's also tested for a magnet, and the other methods have spin only where it found one. In a bond or a structure the slab's atoms are marked (s) and the layer's (l), and z is from the slab's highest atom under the layer alone. Atoms count as bonded within 1.22 times the sum of their covalent radii plus 0.1 Å, and hollows of different stacking aren't told apart. Wavenumbers are with the slab held still, so by the reduced mass the stretch of a bond to one of its atoms is too low, by up to about half where that atom is much the lighter. The layer is held still too, so the stretch of a heavy atom's bond to one of its light atoms can be several times too low. The layer's copies are spectators, and whatever the equation names is added to them. Every structure has that same count, which stay whole on the slab but are arranged anew, and its energy is taken against the layer alone, as its own search arranged it, which needn't be the lowest way. What is added can squeeze the spectators into the rest of a small cell, which can cost more than on a wide face at this coverage. Only a metal atom that is added, bare or in a complex, may bond to spectators, and not if one of its ligands is their like. Any other bond to one counts as another species, and so as another step. Whether such a layer would form, or last at a process's temperature, isn't tested here.", "the_layer_alone_in_rev-vdW-DF2": {"copies_by_their_bonds": {"F to 2 Mo": 6, "F to 3 Mo": 6}}, "known_errors": ["Against 9 binding energies of H, O and small molecules on Ru, Rh and Ir, derived from measurements, the mean absolute error was 0.33 eV (29% of the mean size) in rev-vdW-DF2, 0.49 (43%) in r²SCAN+rVV10, 0.33 (29%) in optB88-vdW and 0.29 (25%) in RPBE. In rev-vdW-DF2, all of them were too strong. RPBE's error is mostly that of NH₃ and two alkanes, which it binds too weakly or not at all. In rev-vdW-DF2, 7 differences between them of over 0.2 eV (0.61 on average) were 25% off, and 100% had the right sign. So rev-vdW-DF2 missed our pass mark (0.2 eV and 25%, with differences under 50% off and 85% right in sign). Trends between faces are barely tested. No measured case had a halogen, a precursor or a large ligand, or was on Mo or a compound.", "That check is of clean faces. Among spectators only two values were checked, water's binding among O on Ru and CO's barrier to burning among O on Rh (with 0.44 of a layer, against the measured 0.5), and the mean absolute error was 0.18 eV (20% of the mean size) in rev-vdW-DF2, 0.33 (37%) in r²SCAN+rVV10, 0.18 (21%) in optB88-vdW and 0.27 (30%) in RPBE. These are too few for a pass.", "A lower arrangement may exist. A fragment that is no step's reactant has seldom had such a start.", "Of 161 random states and tops on covered faces, a search twice as long from another seed found one lower by over 0.1 eV for 29 (18%), by 1.12 eV at most, and only a higher one for 25. It found one for 1 of the 2 that had none.", "In 14 random cases with no spin in the narrower cells, VASP's r²SCAN+rVV10 gave the saddles' heights over their two ends within 0.008 eV of this program's on average (1.0% of their mean size), and 0.04 eV at worst."], "search": "The learned potential PET-MAD relaxed 56 starts, and then 40 changes to the lowest. The starts brought the free molecule down onto the layer or into a hole in it, or took its poses from the clean face, so a lower form may lie behind a barrier. Some were set aside, as it broke up (2 starts). Another learned potential relaxed the lowest again. DFT relaxed 5 of the proposed structures.", "reaction": "H2(g) → H2*", "its_energy_eV": {"covered": {"rev-vdW-DF2": -0.08, "r²SCAN+rVV10": -0.08, "optB88-vdW": -0.1, "RPBE": 0.01, "range": "0.11 eV, of values near zero (0.02 eV without RPBE)", "signs": "too near zero to tell"}, "clean": {"rev-vdW-DF2": -0.44, "r²SCAN+rVV10": -0.57, "optB88-vdW": -0.41, "RPBE": -0.27}}, "rise_from_the_clean_face_eV": {"rev-vdW-DF2": 0.37, "r²SCAN+rVV10": 0.49, "optB88-vdW": 0.3, "RPBE": 0.29, "range": "0.20 eV, 55% of their mean size (0.19 eV without RPBE)", "signs": "agree"}, "entrance": {"about": "A rough estimate of what it costs to get through the layer. PET-MAD pressed the molecule through the layer onto the slab and lifted it off in several ways, and DFT relaxed only the highest point of the lowest one or two, with the height of its centre held and springs that keep its bonds from stretching far, which can raise it. A point whose layer then moved by over 0.8 Å is passed over, so the easiest way in may be lower. It lay 2.1 Å from the slab. That is no saddle, it includes any rearranging of the layer, and the factor has no entropy. The layer moved by up to 0.4 Å in that relaxation, so a point further in may lie higher.", "above_the_free_molecule_eV": {"r²SCAN+rVV10": 0.36, "optB88-vdW": 0.48, "RPBE": 0.8, "signs": "agree"}, "°C": [200, 300, 400], "log10_Boltzmann_factor": {"rev-vdW-DF2": [-4.6, -3.8, -3.3], "r²SCAN+rVV10": [-3.8, -3.2, -2.7], "optB88-vdW": [-5.1, -4.2, -3.6], "RPBE": [-8.5, -7.0, -6.0], "range": [4.7, 3.8, 3.3], "range_without_RPBE": [1.3, 1.0, 0.9]}}, "in_rev-vdW-DF2": {"bonded": "it lies clear of the slab", "bonded_on_the_clean_face": "H to 1 Mo (×2)", "bonds_to_the_slab_Å": "none, and the nearest contact is 3.64 Å", "own_bonds_Å": {"H1–H2": 0.75}, "bader_charge_e": 0.01, "bader_charges_e": {"H1": 0.0, "H2": 0.0}, "work_function_eV": {"the_layer_alone": 5.55, "with_it": 5.53}, "wavenumbers_cm-1": "73 91 129 166 233 4272", "to_the_nearest_spectators_Å": ["H2–F(l) 2.81", "H1–F(l) 2.91", "H2–F(l) 3.01"], "structure_Å": "H1 0.00 0.00 2.97; H2 -0.57 -0.43 2.73; F(l) -1.91 -0.18 0.28; F(l) 2.20 1.25 1.53; F(l) 0.08 -2.04 0.28"}, "notes": ["H2* is bound differently on the clean face (H to 1 Mo (×2)), so the two faces' values are of unlike states."], "doubts": ["Some of these results are doubtful; see the notes after them."], "notes_on_the_results": {"doubts": ["On PET-MAD 8 of 40 starts of H2* on the clean face broke up, so it may split as it lands. Its state is only the lowest that stayed whole."]}, "run_times": ["a search for a fragment's layers with the learned potential PET-MAD (92 atoms): 2,393 s on 16 vCPUs (AMD EPYC).", "anneals by molecular dynamics, and relaxations with a learned potential, and not DFT (78 atoms): 131 s on one shared H100.", "relaxations with a learned potential, and not DFT, 2 runs (78 to 80 atoms): 1 to 2 s each on one shared H100.", "rev-vdW-DF2 relaxation of a slab in our DFT code, 9 runs (78 to 80 atoms): 88 to 342 s each on 16 vCPUs (AMD EPYC, Intel Xeon).", "rev-vdW-DF2 single point on a slab in our DFT code, with a search for lower electronic states, 6 runs (78 to 80 atoms): 23 to 538 s each on 16 vCPUs (AMD EPYC).", "a search for a fragment's poses with the learned potential PET-MAD (68 atoms): 191 s on 16 vCPUs (AMD EPYC).", "a search for a fragment's poses among spectators with the learned potential PET-MAD (80 atoms): 392 s on 16 vCPUs (AMD EPYC).", "r²SCAN+rVV10 single point on a slab in our DFT code, with a search for lower electronic states, 4 runs (78 to 80 atoms): 190 to 478 s each on 16 vCPUs (AMD EPYC, Intel Xeon).", "optB88-vdW single point on a slab in our DFT code, with a search for lower electronic states, 4 runs (78 to 80 atoms): 47 to 85 s each on 16 vCPUs (AMD EPYC).", "RPBE single point on a slab in our DFT code, with a search for lower electronic states, 4 runs (78 to 80 atoms): 51 to 112 s each on 16 vCPUs (AMD EPYC, Intel Xeon).", "rev-vdW-DF2 force constants of an adsorbate by finite differences in our DFT code (80 atoms): 225 s on 16 vCPUs (AMD EPYC).", "rev-vdW-DF2 relaxation with a molecule's height held in our DFT code, with the learned potential PET-MAD choosing the steps, 2 runs (80 atoms): 130 to 138 s each on 16 vCPUs (AMD EPYC)."]}